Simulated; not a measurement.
{"formula": "SnTe2Se6", "space_group": "C2/m", "property": "electronic permittivity and Born charges", "method": {"name": "HSE06 perturbation theory, with the ions held, on the structure from r²SCAN+rVV10", "program": "dft", "known_error": "In our tests of HSE06 on 19 crystals without moments, the electronic permittivity was typically 2% from the measured one, and at worst 35% too low."}, "notes": ["The structure's stability wasn't tested in HSE06.", "The values leave out spin–orbit coupling."], "caution": "Some of these results are doubtful; see the notes after them.", "values": {"electronic_permittivity": null, "refractive_index": null, "principal_refractive_indices": null, "birefringence": null, "reflectance_below_the_gap": null, "electronic_polarisability_Å3_per_formula_unit": null, "electronic_permittivity_tensor": null, "born_charges_e": null}, "structure": {"cell": {"a": 16.757, "b": 3.902, "c": 7.707, "beta": 102.26}, "sites": [["Sn", "2a", 0, 0, 0], ["Te", "4i", 0.3341, 0, 0.6674], ["Se", "4i", 0.1657, 0, 0.0696], ["Se", "4i", 0.1604, 0, 0.5912], ["Se", "4i", 0.504, 0, 0.7532]], "relaxed_in": "r²SCAN+rVV10", "starting_structure": "a calculated one from the Alexandria database"}, "ground_state": {"method": "r²SCAN+rVV10", "program": "dft", "energy_above_hull_meV_per_atom": 14, "magnetic_order": "none"}, "notes_on_the_results": {"notes": ["The numbers that follow are only as calculated, and are too unsure to count as results. The response to a field didn't converge with the k-points of our usual mesh, and no finer one was run. The DFT code puts the error of ε∞ at 2.2.", "Electronic permittivity ε∞, with the ions held: 18.89 along b, and from 8.99 to 18.15 in the plane of a and c, with a mean of 15.34. Well below the gap and above the vibrations, the mean gives a refractive index of 3.917, and the birefringence is 1.348. Light that passes straight through the layers has indices of 4.260 and 4.346, which differ by 0.086.", "Born charges in e, as means over directions: Sn +4.56 (principal values +0.88, +5.09 and +7.72), Te +6.38 (principal values +1.63, +7.64 and +9.87), Se1 −3.04 (principal values −5.76, −2.94 and −0.42), Se2 −3.11 (principal values −4.67, −3.84 and −0.81), Se3 −2.51 (principal values −5.03, −1.98 and −0.53).", "Where the gap without exact exchange is narrow or closed, as it is here, HSE06's electronic permittivity can be far off.", "The remaining notes are on the crystal's structure and ground state.", "In r²SCAN+rVV10, a gap as narrow as this crystal's is often half the real one, or less."]}, "run_times": {"this_property": ["HSE06 single point (9 atoms, 36 k-points): 17 s on 16 vCPUs (AMD EPYC).", "HSE06 DFPT permittivity and Born charges with their ground state (9 atoms, 36 k-points, 240-point k-mesh for the field's response in a reduced basis, 12-point k-mesh for the exact exchange in that response): 65 min on 32 vCPUs (Intel Xeon).", "Together these used 35 vCPU-hours."]}}